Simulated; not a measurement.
{"material": "amorphous Sc₀.₈Ba₀.₂O₁.₄ on 4H-SiC", "family": "amorphous insulators on GaN and silicon carbide", "design": {"channel": "4H-SiC", "host": "Sc", "guest": "Ba", "share": 0.2, "nitrogen": 0}, "what": "one cell of amorphous Sc₀.₈Ba₀.₂O₁.₄", "formula": "Ba9Sc36O63", "method": "Quenched from the melt with the learned potential PET-MAD, which also gave the vibrations, and relaxed with its cell in r²SCAN (our DFT code). The gap with vibrations is from one snapshot, so its difference from the gap at rest is noisy. A gap is at Γ. It passes over one filled level for every 20 anions, and up to as many empty ones that are spread over fewer than ten atoms. Our DFT code is version 0.2.0, and VASP is version 6.6.1, in our patched build r10. PET-MAD gives forces in two ways, as the gradient of its energy and by a quicker direct prediction, which needn't agree with it. This cell was quenched with the gradient, and the glasses in the method's own check against measurements with the direct forces. The optical permittivity is from r²SCAN in VASP.", "check_against_measurements": {"summary": "Barriers for holes were compared with 18 photoemission values from three groups, mostly of simple oxides on GaN. A change of insulator within one group's values was 0.63 eV off, against 1.03 eV for predicting no change, but among the metal oxides alone it was hardly better than predicting no change. Barriers for electrons failed the same check (1.6 eV off, no better than no change), and oxynitrides, the interface's own dipole and the other properties are unchecked.", "properties": {"barrier for holes": {"bar": "missed, with an error in a change of 0.63 eV, where 0.5 was allowed and predicting no change gives 1.03", "least_change_taken_as_resolved": "0.65 eV"}}, "failed": {"barrier for electrons": "an error in a change of 1.63 eV, against a bar of 0.50 and 1.60 for predicting no change"}}, "known_limit": "Against 12 measured cases on GaN and SiC, ten of this method's conduction edges were within about 0.8 eV, as often high as low. MgO's was about 3 eV too low, and that of an oxide of Al and Ti 1.5 eV too high. So a change in the barrier for electrons between insulators was no better than predicting none.", "caveats": ["By our own rule, a cell is partly crystallised if its cations' strongest Bragg peak is over half a perfect crystal's. Glassy ones have 0.15 to 0.4 of it, and some lie between.", "The hybrid's gaps of these glasses can miss those of real films by about 2 eV either way. Silica's is 9.9 eV against a measured 8.9 (Afanas'ev and Stesmans, 2000), and MgO's barriers on GaN are 2.3 eV for holes and 0.1 for electrons, against a measured 1.2 and 2.8 (Supardan and colleagues, 2019)."], "quench_ps": 13.8, "partly_crystallised": false, "density_g_cm3": 3.956, "optical_permittivity_zz": 3.788, "gap_ev": {"r2scan": 4.192, "hse06": 5.213, "dielectric_dependent_pbe0": 6.079, "dielectric_dependent_pbe0_with_vibrations": 5.917}, "cations": {"Ba": {"anions_around": 6.444, "median_bond_angstrom": 2.789}, "Sc": {"anions_around": 5.278, "median_bond_angstrom": 2.066}}, "largest_force_left_ev_angstrom": 0.034, "structure_from_learned_potential": {"lattice_angstrom": [[11.778, 0.0, 0.0], [0.0, 11.778, 0.0], [0.0, 0.0, 11.778]], "sites_fractional": [["Sc", 0.2778, 0.3832, 0.6757], ["O", 0.1924, 0.4974, 0.1551], ["O", 0.8778, 0.0806, 0.7232], ["Sc", 0.0503, 0.134, 0.0667], ["Sc", 0.5613, 0.6856, 0.0596], ["Sc", 0.0334, 0.4986, 0.0648], ["O", 0.1718, 0.2541, 0.0644], ["Sc", 0.6089, 0.5814, 0.3767], ["Sc", 0.5557, 0.4336, 0.1385], ["O", 0.424, 0.984, 0.3036], ["Ba", 0.9265, 0.6585, 0.8234], ["O", 0.5841, 0.6128, 0.2117], ["Sc", 0.2547, 0.0123, 0.2265], ["Sc", 0.1103, 0.8123, 0.4298], ["Sc", 0.116, 0.603, 0.5737], ["Sc", 0.4249, 0.3908, 0.4194], ["Sc", 0.9678, 0.3893, 0.5794], ["Sc", 0.8667, 0.4349, 0.3527], ["Sc", 0.6765, 0.2591, 0.3828], ["O", 0.2786, 0.9646, 0.0655], ["O", 0.1342, 0.4396, 0.6086], ["O", 0.0466, 0.1896, 0.8704], ["O", 0.7642, 0.9967, 0.9825], ["Sc", 0.2091, 0.969, 0.8998], ["O", 0.2681, 0.3935, 0.3453], ["O", 0.6416, 0.2759, 0.7155], ["Ba", 0.3215, 0.604, 0.8935], ["O", 0.1765, 0.7957, 0.8721], ["O", 0.9496, 0.5614, 0.5656], ["O", 0.2545, 0.6358, 0.6789], ["O", 0.0499, 0.9871, 0.9799], ["O", 0.0215, 0.3848, 0.4077], ["O", 0.7517, 0.6229, 0.6871], ["O", 0.32, 0.9226, 0.7537], ["Sc", 0.7972, 0.3146, 0.0949], ["O", 0.51, 0.9329, 0.9041], ["O", 0.0859, 0.4219, 0.9097], ["O", 0.6135, 0.8578, 0.1002], ["O", 0.2832, 0.1223, 0.8718], ["Sc", 0.3549, 0.9264, 0.4569], ["O", 0.438, 0.3172, 0.1577], ["Sc", 0.4884, 0.9353, 0.7317], ["O", 0.0033, 0.8057, 0.2869], ["Sc", 0.0386, 0.1478, 0.705], ["Sc", 0.3945, 0.6833, 0.5809], ["Sc", 0.2873, 0.0843, 0.6901], ["O", 0.9685, 0.5059, 0.2265], ["Sc", 0.8156, 0.6594, 0.5292], ["O", 0.5079, 0.5311, 0.0077], ["Ba", 0.6644, 0.9419, 0.4416], ["O", 0.4177, 0.3564, 0.5863], ["O", 0.4019, 0.7486, 0.0707], ["Ba", 0.6459, 0.478, 0.8236], ["O", 0.5208, 0.0738, 0.1017], ["O", 0.6491, 0.8807, 0.74], ["Sc", 0.6301, 0.7337, 0.6607], ["O", 0.4987, 0.2306, 0.4172], ["O", 0.463, 0.1001, 0.6971], ["O", 0.4914, 0.6557, 0.7174], ["O", 0.1974, 0.2324, 0.6878], ["O", 0.2941, 0.1711, 0.257], ["O", 0.7972, 0.3503, 0.4955], ["Sc", 0.2008, 0.2752, 0.8936], ["O", 0.6908, 0.7028, 0.9441], ["O", 0.2629, 0.7989, 0.5312], ["O", 0.2873, 0.0586, 0.5223], ["O", 0.6507, 0.1257, 0.2758], ["O", 0.7846, 0.585, 0.3712], ["Sc", 0.4757, 0.1457, 0.2568], ["Sc", 0.9473, 0.3297, 0.8879], ["Sc", 0.1165, 0.491, 0.3179], ["Sc", 0.2752, 0.3273, 0.1812], ["O", 0.0502, 0.7678, 0.6167], ["O", 0.3238, 0.3806, 0.8367], ["Ba", 0.8316, 0.7014, 0.1845], ["Sc", 0.6767, 0.8681, 0.9087], ["O", 0.0743, 0.0549, 0.2216], ["Ba", 0.1204, 0.8003, 0.0949], ["O", 0.1144, 0.9928, 0.7167], ["Ba", 0.3365, 0.6633, 0.2648], ["O", 0.2318, 0.8699, 0.3216], ["O", 0.1442, 0.6332, 0.4069], ["O", 0.5797, 0.4165, 0.336], ["Ba", 0.14, 0.1945, 0.4301], ["Sc", 0.7915, 0.2253, 0.6353], ["O", 0.0136, 0.9572, 0.4678], ["Sc", 0.1937, 0.8163, 0.7035], ["O", 0.6812, 0.1494, 0.5265], ["O", 0.8923, 0.8672, 0.8057], ["Sc", 0.5337, 0.2184, 0.5995], ["O", 0.8739, 0.4338, 0.0032], ["O", 0.9926, 0.6522, 0.0302], ["O", 0.6461, 0.3376, 0.0331], ["O", 0.6385, 0.6998, 0.494], ["Sc", 0.9386, 0.9078, 0.6366], ["O", 0.8221, 0.828, 0.5504], ["O", 0.8861, 0.3497, 0.7345], ["O", 0.4782, 0.8558, 0.5672], ["Sc", 0.4518, 0.9193, 0.061], ["Sc", 0.6875, 0.0096, 0.1418], ["Ba", 0.5008, 0.1931, 0.9191], ["O", 0.7978, 0.9383, 0.2535], ["O", 0.4353, 0.5767, 0.4437], ["O", 0.7859, 0.324, 0.2592], ["Sc", 0.9543, 0.9614, 0.3084], ["O", 0.9728, 0.2158, 0.5685], ["O", 0.8987, 0.1975, 0.0307], ["Sc", 0.9029, 0.012, 0.8842]]}, "structure_after_r2scan": {"lattice_angstrom": [[12.082, 0.227, 0.003], [0.227, 11.708, -0.05], [0.003, -0.05, 11.465]], "sites_fractional": [["Sc", 0.2727, 0.3993, 0.6773], ["O", 0.1882, 0.5087, 0.1519], ["O", 0.8832, 0.0828, 0.7249], ["Sc", 0.0499, 0.1397, 0.0709], ["Sc", 0.5721, 0.6914, 0.0561], ["Sc", 0.0339, 0.498, 0.0607], ["O", 0.1525, 0.2731, 0.0692], ["Sc", 0.6147, 0.5763, 0.3718], ["Sc", 0.5566, 0.4356, 0.1324], ["O", 0.4183, 0.9844, 0.3105], ["Ba", 0.9198, 0.6545, 0.8184], ["O", 0.5911, 0.6052, 0.2052], ["Sc", 0.2532, 0.013, 0.2349], ["Sc", 0.1106, 0.8126, 0.4339], ["Sc", 0.1135, 0.5992, 0.5808], ["Sc", 0.4255, 0.393, 0.4178], ["Sc", 0.9614, 0.393, 0.5766], ["Sc", 0.868, 0.4258, 0.3395], ["Sc", 0.6747, 0.2572, 0.3769], ["O", 0.2819, 0.9596, 0.0735], ["O", 0.1263, 0.4295, 0.5956], ["O", 0.0458, 0.1933, 0.8703], ["O", 0.7555, 0.9971, 0.9803], ["Sc", 0.2124, 0.9722, 0.9096], ["O", 0.2693, 0.4014, 0.3452], ["O", 0.6409, 0.2796, 0.7138], ["Ba", 0.3355, 0.6037, 0.8972], ["O", 0.1872, 0.7952, 0.875], ["O", 0.9493, 0.5684, 0.5769], ["O", 0.2646, 0.5849, 0.6717], ["O", 0.052, 0.99, 0.9838], ["O", 0.0181, 0.3831, 0.4004], ["O", 0.7439, 0.6294, 0.6788], ["O", 0.3234, 0.9279, 0.7632], ["Sc", 0.7936, 0.3006, 0.0846], ["O", 0.5268, 0.9073, 0.9072], ["O", 0.0748, 0.4292, 0.8929], ["O", 0.6083, 0.855, 0.1344], ["O", 0.2797, 0.1261, 0.8845], ["Sc", 0.3522, 0.9147, 0.4629], ["O", 0.43, 0.3334, 0.145], ["Sc", 0.4879, 0.9322, 0.7383], ["O", 0.0088, 0.8139, 0.2896], ["Sc", 0.0423, 0.1439, 0.7034], ["Sc", 0.3861, 0.6656, 0.5851], ["Sc", 0.2937, 0.0915, 0.6991], ["O", 0.9691, 0.5103, 0.2241], ["Sc", 0.8144, 0.6616, 0.5234], ["O", 0.5212, 0.5368, 0.9957], ["Ba", 0.6618, 0.9401, 0.4399], ["O", 0.41, 0.3552, 0.5878], ["O", 0.4112, 0.7465, 0.074], ["Ba", 0.6563, 0.4786, 0.8178], ["O", 0.515, 0.074, 0.0985], ["O", 0.6482, 0.8796, 0.7164], ["Sc", 0.6133, 0.7301, 0.6453], ["O", 0.4983, 0.2316, 0.4171], ["O", 0.4643, 0.1016, 0.7018], ["O", 0.49, 0.6458, 0.7177], ["O", 0.1955, 0.2357, 0.6939], ["O", 0.2962, 0.1757, 0.2513], ["O", 0.7981, 0.3493, 0.4904], ["Sc", 0.1928, 0.2806, 0.89], ["O", 0.709, 0.7082, 0.9501], ["O", 0.2604, 0.7868, 0.5445], ["O", 0.2837, 0.05, 0.5297], ["O", 0.643, 0.122, 0.2743], ["O", 0.7853, 0.5754, 0.3672], ["Sc", 0.4705, 0.1406, 0.259], ["Sc", 0.945, 0.3338, 0.8809], ["Sc", 0.1117, 0.4951, 0.318], ["Sc", 0.2724, 0.3338, 0.1776], ["O", 0.0523, 0.769, 0.6297], ["O", 0.3171, 0.3802, 0.8444], ["Ba", 0.8347, 0.7099, 0.1847], ["Sc", 0.7018, 0.8647, 0.883], ["O", 0.0777, 0.0619, 0.2302], ["Ba", 0.1207, 0.7953, 0.0943], ["O", 0.1188, 0.9917, 0.7278], ["Ba", 0.3383, 0.6579, 0.2607], ["O", 0.2356, 0.8648, 0.3289], ["O", 0.1393, 0.634, 0.412], ["O", 0.5806, 0.4111, 0.3301], ["Ba", 0.1551, 0.2117, 0.4406], ["Sc", 0.7923, 0.2287, 0.6311], ["O", 0.0171, 0.9596, 0.48], ["Sc", 0.1903, 0.8333, 0.7077], ["O", 0.683, 0.1512, 0.5241], ["O", 0.875, 0.8711, 0.8143], ["Sc", 0.5347, 0.2192, 0.6014], ["O", 0.8749, 0.425, 0.0101], ["O", 0.9901, 0.6539, 0.0269], ["O", 0.6452, 0.3325, 0.0271], ["O", 0.6457, 0.7097, 0.4766], ["Sc", 0.9338, 0.9076, 0.6371], ["O", 0.8337, 0.8298, 0.5354], ["O", 0.8712, 0.3615, 0.7321], ["O", 0.471, 0.8415, 0.5722], ["Sc", 0.4568, 0.9161, 0.0663], ["Sc", 0.6834, 0.0043, 0.1426], ["Ba", 0.4918, 0.2089, 0.9234], ["O", 0.8064, 0.9465, 0.2536], ["O", 0.4438, 0.5745, 0.4415], ["O", 0.789, 0.3092, 0.2521], ["Sc", 0.9563, 0.9708, 0.3157], ["O", 0.974, 0.2193, 0.5695], ["O", 0.8942, 0.1784, 0.0215], ["Sc", 0.8992, 0.0228, 0.8953]]}, "run_times": ["r²SCAN and HSE06 on the channel's crystal in our DFT code (8 atoms): 8 s on 16 vCPUs (Intel Xeon).", "melt and quench of the insulator on the channel with PET-MAD, 10 runs (276 atoms): 620 to 1,332 s each on 16 vCPUs (AMD EPYC, Intel Xeon).", "r²SCAN relaxation of the stack in our DFT code, 10 runs (372 atoms): 246 to 1,023 s each on 16 vCPUs (AMD EPYC, Intel Xeon).", "melt, quench and vibrations of the glass with PET-MAD, on its energy's gradient, 6 runs (108 atoms): 1,756 to 2,033 s each on 4 vCPUs (Intel Xeon).", "r²SCAN relaxation of the glass in our DFT code, 6 runs (108 atoms): 149 to 285 s each on 16 vCPUs (AMD EPYC, Intel Xeon).", "levels of the glass in our DFT code, once with HSE06 and twice with dielectric-dependent PBE0, 6 runs (108 atoms): 293 to 520 s each on 16 vCPUs (AMD EPYC, Intel Xeon)."]}